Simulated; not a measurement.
{"formula": "BaSrZnS3", "space_group": "Pnma", "property": "refractive index and optical absorption", "method": {"name": "r²SCAN+rVV10 by independent particles, moved to HSE06's gap, without excitons, local fields, phonons or spin–orbit coupling", "program": "dft", "known_error": "In our tests on 54 crystals with direct gaps over 1.2 eV, it missed the refractive index measured below the gap by 3% on average, while Abbe numbers were about a quarter too high, and absorption near the edge was often only half the measured."}, "notes": ["The onsets share the error of HSE06's gap. In our tests on 150 semiconductors to which it gave 1 to 4 eV, HSE06 missed the measured gap by 0.3 eV on average, and was up to about 1 eV too narrow in ionic ones.", "The remaining notes are on the crystal's structure and ground state.", "The gap in r²SCAN+rVV10 is typically 20 to 30% too narrow, by our tests."], "values": {"refractive_index_at_long_wavelengths": 2.22, "electronic_permittivity": 4.95, "refractive_index_at_589_nm": 2.32, "refractive_index_at_589_nm_by_polarisation": {"along a": 2.3, "along b": 2.35, "along c": 2.31}, "birefringence_at_long_wavelengths": 0.043, "birefringence_at_589_nm": 0.051, "abbe_number": 18, "onset_of_direct_absorption_at_1_per_μm_eV": 3.39, "onset_above_band_gap_eV": 0.27, "onset_of_direct_absorption_at_10_per_μm_eV": 4.06, "direct_absorption_at_589_nm_per_μm": 0, "efficiency_of_an_ideal_solar_cell_0.5_μm_thick_by_direct_absorption_percent": 1.6}, "structure": {"cell": {"a": 8.935, "b": 4.182, "c": 16.093}, "sites": [["Ba", "4c", 0.0745, 0.25, 0.2052], ["Sr", "4c", 0.2709, 0.25, 0.9554], ["Zn", "4c", 0.1354, 0.25, 0.6333], ["S", "4c", 0.1879, 0.25, 0.7758], ["S", "4c", 0.3583, 0.25, 0.5597], ["S", "4c", 0.4943, 0.25, 0.1007]], "relaxed_in": "r²SCAN+rVV10", "starting_structure": "a calculated one from the Open Quantum Materials Database"}, "ground_state": {"method": "r²SCAN+rVV10", "program": "dft", "energy_above_hull_meV_per_atom": 28, "magnetic_order": "none"}, "notes_on_the_results": {"notes": ["Every transition is moved up by 0.60 eV, which makes the least direct gap 3.12 eV, as in HSE06. That is also its band gap.", "The transition across r²SCAN+rVV10's least direct gap, at Γ, is forbidden or nearly so: its Kane energy 2|p|²/m is under 0.01 eV. The first transition at that point whose mean Kane energy is 1 eV or more lies 0.26 eV higher.", "The polarisations' onsets lie close together: their spread, from where one reaches 1 per μm to where all do, is 0.08 eV.", "Up to 10 eV, the mean ε₂, smoothed by 0.1 eV, has a peak of 8.5 at 6.9 eV.", "Sunlight (AM1.5G) offers 1.3 mA/cm² above the band gap of 3.12 eV, of which a film 500 nm thick on a mirror, with no reflection at its front, absorbs 0.6. With only the radiative loss of a perfect absorber with that gap, a film's efficiency would be 1.6%."]}, "run_times": {"this_property": ["HSE06 single point with band energies (24 atoms, 24 k-points, bands at 2 k-points): 28 s on 32 vCPUs (AMD EPYC).", "r²SCAN+rVV10 single point with independent-particle optics (24 atoms, 36 k-points, 18-point k-mesh for the optics, 249 bands, k·p interpolation between the k-points): 2.3 min on 4 vCPUs (AMD EPYC).", "r²SCAN+rVV10 single point with independent-particle optics (24 atoms, 36 k-points, 1 k-point for the optics, 88 empty bands): 25 s on 16 vCPUs (AMD EPYC).", "Together these used 31 vCPU-minutes."]}}